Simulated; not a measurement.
{"formula": "ZnTe", "space_group": "P6_3mc", "property": "second-order optical susceptibility", "method": {"name": "r²SCAN perturbation theory to third order, for the electrons at low frequency with the ions held, on the structure from r²SCAN+rVV10", "program": "The DFT code, with our own scripts for the figures over directions", "known_error": "In our tests on 17 crystals with gaps over 1.5 eV in r²SCAN, a main entry was typically 15% from the one measured with infrared light and at worst 3 times it, in NaNO₂, and small entries were far rougher."}, "notes": ["The response has local fields but no excitons, and keeps r²SCAN's own gap, which is about 1.9 eV on its k-mesh, though a mesh can miss the band edges.", "d is half of χ⁽²⁾, in Voigt's notation with x along a and z along c. Symmetry, and Kleinman's at low frequency, gives the entries that aren't listed, and all change sign in the inverted crystal.", "A powder's d is Kurtz and Perry's root mean square over orientations, which ignores phase matching. The largest d is a size, without its sign.", "The values leave out spin–orbit coupling.", "The remaining notes are on the crystal's structure and ground state.", "A crystal with this formula and space group has been made, but this one began from another, predicted structure, and needn't have the same arrangement of atoms.", "The gap in r²SCAN+rVV10 is typically 20 to 30% too narrow, by our tests.", "With spin–orbit coupling a gap in r²SCAN+rVV10 is usually too narrow, so it needn't be nearer the real one than the gap without."], "structure": {"cell": {"a": 4.297, "c": 28.127}, "sites": [["Zn", "2a", 0, 0, 0], ["Zn", "2b", "1/3", "2/3", 0.1248], ["Zn", "2b", "1/3", "2/3", 0.3752], ["Zn", "2b", "1/3", "2/3", 0.7499], ["Te", "2a", 0, 0, 0.0936], ["Te", "2b", "1/3", "2/3", 0.2184], ["Te", "2b", "1/3", "2/3", 0.4687], ["Te", "2b", "1/3", "2/3", 0.8438]], "relaxed_in": "r²SCAN+rVV10", "starting_structure": "a guess, made by putting other elements into another crystal's structure, and relaxing or resizing it with learned potentials"}, "values": {"powder_d_pm_per_V": 31.5, "largest_d_with_pump_and_harmonic_polarised_alike_pm_per_V": 60.2, "light_polarised_for_that_d": "along c", "d_pm_per_V": {"d33": 60.2, "d31": -27.9}, "refractive_indices_for_light_polarised": {"across c": 2.788, "along c": 2.793}, "miller_ratio_pm_per_V": 0.101}, "measured": ["Measured on ZnTe (cubic, F-43m): refractive index 2.99 (at 633 nm).", "Measured on ZnTe (F-43m): refractive index 2.719 (at 2000 nm, 293 K, recommended fit to published measurements).", "Measured on ZnTe (F-43m): refractive index 2.79 (at 1064 nm).", "Measured on ZnTe (zincblende, F-43m): refractive index 2.72 (at 2870 nm).", "Measured on ZnTe (zincblende, F-43m): refractive index 3.06 (single crystal, at 589 nm, 298 K).", "Measured on ZnTe (zincblende, F-43m): refractive index 2.8 (at 1030 nm)."], "ground_state": {"method": "r²SCAN+rVV10", "program": "dft", "energy_above_hull_meV_per_atom": 0, "magnetic_order": "none"}, "notes_on_the_results": {"notes": ["Miller's ratio is the powder's d over the cube of the mean linear susceptibility. The run bounds its own numerical error at 0.04 pm/V in an entry of d."]}, "run_times": {"this_property": ["r²SCAN DFPT Raman tensors and χ⁽²⁾ with their ground state (16 atoms, 36 k-points, 242-point k-mesh for the density and further k-points of its own for the field's response): 14 min on 16 vCPUs (Intel Xeon)."]}}